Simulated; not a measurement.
{"material": "amorphous SiO₂/largely crystalline HfO₂ with an oxide layer of 75% Rb and 25% Nb", "family": "dipole layers between amorphous silica and largely crystalline hafnia", "design": {"dopant": "Nb", "codopant": "Rb", "share": 75}, "added_cations_1e14_per_cm2": {"Nb": 1.81, "Rb": 5.44}, "method": "Learned potentials made this structure. NEP89 quenched the two films, and PET-MAD relaxed them, and then, with every mass set to 25 u, melted the middle of the stack at 5000 K, held it at 3200 K for 4.5 ps, cooled it to 1400 K in 9 ps and then to 100 K, and relaxed it. r²SCAN at 500 eV (PAW, Γ point, dipole correction) then relaxed it for up to 12 steps, towards 0.12 eV/Å. Atoms tagged 0 stayed where the potentials put them, and those tagged 2 moved as one body. The undoped stacks' and crystalline oxides' values were calculated beforehand in the DFT code, with the same PAW files. A threshold shift is the vacuum step of a blank, which is the same stack with a layer of HfO₂, less this stack's.", "check_against_measurements": "This method missed its check: for six elements, differences between mean shifts were 0.32 V off, where 0.25 was allowed and predicting no change gives 0.44. That supports a large change's direction, and not its size. The other quantities are unchecked. No measured shift was compared for Nb. No measured shift was compared for Rb.", "limits": "There is no silicon channel, gate metal or fixed charge, and the layer was put at the interface by hand. The potentials have no explicit long-range electrostatics. PET-MAD's energies favour large dipoles more than r²SCAN's do, so it probably exaggerates differences between layers. The slab's free faces can set its gap. The melt's height is fixed by an assumed volume for each oxide, which the added thickness mostly repeats.", "note": "This is one small glass. Its step scatters from glass to glass by 0.6 to 1.2 V, depending on the layer, so only the mean of many is a prediction. A state's shares are as the DFT code divides it among the atoms, and another division would give other shares.", "zero_of_the_shifts": "The blank only adds HfO₂ to HfO₂, which should shift nothing, yet its vacuum step lies 0.26 ± 0.05 V from that of the stack with no layer, for an unknown cause. So the zero of these shifts is unsure by about that much, and those from the blank were mostly more negative than the measured ones.", "threshold_shift_of_all_cells_V": {"mean": -1.664, "standard_error": 0.115, "cells": 126, "mean_from_the_stack_with_no_layer": -1.396}, "r2SCAN": {"vacuum_step_hafnia_less_silica_eV": 0.02, "slab_gap_eV": 3.785, "highest_filled_state_shares": {"Si": 0.04, "O": 0.94, "Hf": 0.0, "Nb": 0.0, "Rb": 0.02}, "lowest_empty_state_shares": {"Si": 0.01, "O": 0.32, "Hf": 0.02, "Nb": 0.64, "Rb": 0.01}, "threshold_shift_V": -1.804, "largest_force_left_eV_per_angstrom": 0.491, "dopants": {"Nb": {"effective_coordination_number": 4.6, "oxygen_bond_angstrom": 1.914, "share_of_its_oxygens_on_Si": 0.3, "share_of_its_oxygens_on_Hf": 0.6}, "Rb": {"effective_coordination_number": 6.01, "oxygen_bond_angstrom": 2.903, "share_of_its_oxygens_on_Si": 0.62, "share_of_its_oxygens_on_Hf": 0.41}}, "Si_O_Si_bridges": 43, "oxygens_on_one_Si": 10, "O_O_bonds": 0}, "structure_from_the_learned_potentials": {"cell_angstrom": [10.5, 10.5, 29.0], "elements": "Si Si Si O O Si O Si O O O O O Si O Si O Si O O O Si O O Si O O O O O Si Si Si O Si Si O Si O O O O Si O Si O O O O O Si Si O O O Si Si O O O Si O O Si O O O O O O O O O O Hf O Hf Hf Hf O O Hf O O O O O O Hf Hf O Hf Hf O O Hf Hf O O Hf Hf Hf O O O Hf O Hf O Hf Hf O O O O O Hf O O Hf O O O O O O O O O O Hf O O O O O Hf O O Hf O O O Hf O Nb Rb Rb Nb O O O O O Rb O Rb O Rb Rb", "tags": "0111111110000101010111011111001000110011111001111100000000010000100101112111222211211221122121221212212121112212111211221111212112112221212222211111111111111111", "positions_angstrom": [[6.223, 4.49, 6.402], [6.509, 4.74, 9.349], [8.282, 2.691, 10.264], [1.265, 3.157, 13.078], [6.394, 8.957, 13.572], [1.725, 5.875, 10.241], [1.115, 4.851, 9.149], [6.217, 6.568, 16.952], [7.623, 5.953, 9.577], [4.187, 0.811, 5.752], [7.568, 8.087, 5.854], [6.368, 3.982, 7.93], [7.666, 4.291, 5.654], [5.82, 7.822, 12.52], [9.73, 7.758, 7.335], [4.415, 1.575, 11.837], [4.166, 2.169, 7.946], [7.369, 0.868, 12.175], [9.373, 4.705, 7.589], [8.447, 2.037, 11.729], [3.526, 0.425, 12.532], [3.084, 9.351, 12.521], [4.89, 8.663, 6.207], [2.355, 9.223, 13.944], [7.863, 9.322, 14.311], [5.272, 5.774, 9.637], [6.222, 6.357, 12.837], [7.177, 0.022, 10.782], [3.679, 10.112, 8.045], [10.27, 10.38, 7.062], [7.485, 0.16, 9.174], [9.988, 9.17, 8.076], [6.169, 7.696, 6.663], [6.127, 0.39, 8.227], [6.361, 7.053, 9.675], [2.538, 4.001, 12.743], [9.416, 6.224, 5.305], [9.2, 7.764, 5.8], [9.63, 3.526, 9.969], [2.288, 5.12, 11.529], [4.232, 8.26, 12.362], [0.582, 7.071, 10.6], [1.608, 8.236, 9.986], [8.571, 9.499, 8.753], [10.389, 3.931, 8.601], [6.327, 8.051, 10.91], [8.27, 1.59, 9.081], [6.92, 3.555, 10.372], [2.696, 7.065, 9.577], [8.967, 8.3, 13.901], [9.216, 4.729, 5.959], [3.746, 9.859, 6.425], [6.428, 7.874, 8.286], [5.076, 3.48, 5.797], [2.205, 9.547, 5.885], [0.645, 10.102, 5.729], [0.906, 2.618, 6.06], [0.977, 9.071, 8.696], [0.717, 1.18, 5.257], [3.778, 3.026, 12.114], [3.995, 2.358, 6.326], [5.842, 6.102, 6.364], [2.51, 2.918, 5.934], [4.596, 0.791, 8.708], [4.455, 1.107, 10.272], [0.59, 2.769, 7.68], [10.373, 3.712, 5.383], [2.085, 9.242, 11.178], [10.183, 8.895, 5.034], [8.043, 0.325, 13.52], [5.915, 1.554, 12.493], [3.152, 4.798, 14.054], [9.693, 4.466, 22.144], [6.534, 8.023, 17.699], [7.989, 4.529, 18.534], [2.816, 5.808, 18.204], [0.944, 0.331, 22.437], [6.193, 8.239, 23.534], [2.689, 2.993, 23.536], [6.193, 9.713, 22.145], [4.495, 2.966, 20.131], [9.603, 1.905, 19.785], [6.193, 1.741, 21.951], [4.443, 0.509, 20.262], [9.748, 8.503, 18.1], [4.441, 1.696, 23.909], [0.943, 1.701, 23.909], [6.204, 0.293, 18.304], [6.28, 1.834, 19.812], [9.693, 2.995, 23.536], [2.694, 9.716, 22.15], [9.689, 7.253, 19.783], [6.19, 2.991, 23.536], [1.101, 9.882, 16.411], [0.943, 6.949, 23.91], [9.696, 8.244, 23.538], [4.301, 9.88, 18.503], [2.693, 1.743, 21.951], [4.529, 8.317, 19.783], [4.443, 0.329, 22.436], [4.441, 5.578, 22.429], [8.003, 9.636, 18.004], [6.196, 6.989, 21.947], [4.359, 5.787, 20.329], [7.939, 1.696, 23.907], [0.87, 9.802, 18.551], [4.898, 6.571, 16.052], [2.63, 1.932, 19.89], [7.944, 6.946, 23.903], [0.942, 5.582, 22.433], [6.253, 7.238, 19.873], [0.939, 4.143, 23.963], [9.732, 5.802, 18.408], [0.816, 3.056, 20.06], [2.642, 0.568, 18.401], [4.441, 4.137, 23.957], [0.92, 4.484, 18.575], [1.05, 5.801, 20.229], [9.699, 1.745, 21.952], [2.694, 8.242, 23.536], [2.626, 8.548, 18.087], [7.964, 3.125, 20.064], [9.602, 0.528, 18.226], [0.87, 0.539, 20.26], [7.941, 4.139, 23.958], [7.901, 5.84, 20.219], [9.695, 9.716, 22.149], [7.944, 0.608, 20.301], [2.64, 3.31, 18.453], [6.192, 4.463, 22.144], [2.714, 7.133, 19.738], [9.636, 3.328, 18.126], [4.444, 6.944, 23.903], [2.692, 6.993, 21.949], [9.704, 6.995, 21.95], [0.961, 8.324, 19.988], [7.942, 5.578, 22.432], [7.901, 8.411, 19.822], [2.69, 4.465, 22.147], [7.943, 0.328, 22.436], [4.445, 9.386, 23.961], [7.942, 9.388, 23.962], [0.945, 9.391, 23.966], [4.422, 4.337, 18.686], [7.81, 9.73, 15.924], [2.583, 8.96, 15.868], [0.286, 2.032, 15.551], [5.77, 1.407, 15.791], [3.029, 5.323, 15.926], [2.257, 7.134, 15.739], [6.268, 3.24, 18.255], [7.5, 5.632, 16.592], [5.947, 5.795, 18.438], [4.256, 4.095, 16.592], [0.807, 1.334, 11.237], [4.161, 9.818, 16.388], [9.963, 6.816, 15.831], [1.387, 4.593, 16.434], [6.078, 4.378, 14.302], [8.948, 6.227, 12.191]]}, "structure_after_r2SCAN": {"cell_angstrom": [10.5, 10.5, 29.0], "elements": "Si Si Si O O Si O Si O O O O O Si O Si O Si O O O Si O O Si O O O O O Si Si Si O Si Si O Si O O O O Si O Si O O O O O Si Si O O O Si Si O O O Si O O Si O O O O O O O O O O Hf O Hf Hf Hf O O Hf O O O O O O Hf Hf O Hf Hf O O Hf Hf O O Hf Hf Hf O O O Hf O Hf O Hf Hf O O O O O Hf O O Hf O O O O O O O O O O Hf O O O O O Hf O O Hf O O O Hf O Nb Rb Rb Nb O O O O O Rb O Rb O Rb Rb", "tags": "0111111110000101010111011111001000110011111001111100000000010000100101112111222211211221122121221212212121112212111211221111212112112221212222211111111111111111", "positions_angstrom": [[6.223, 4.49, 6.402], [6.509, 4.716, 9.354], [8.305, 2.69, 10.291], [0.894, 2.718, 12.306], [6.261, 8.911, 13.396], [1.771, 5.825, 10.102], [1.093, 4.924, 8.967], [5.604, 5.923, 16.555], [7.586, 5.96, 9.577], [4.187, 0.811, 5.752], [7.568, 8.087, 5.854], [6.368, 3.982, 7.93], [7.666, 4.291, 5.654], [5.759, 7.666, 12.464], [9.73, 7.758, 7.335], [4.313, 1.324, 11.824], [4.166, 2.169, 7.946], [7.279, 0.853, 12.155], [9.373, 4.705, 7.589], [8.366, 2.024, 11.758], [3.663, 0.094, 12.64], [3.065, 9.084, 12.45], [4.89, 8.663, 6.207], [1.936, 8.91, 13.59], [7.708, 9.195, 14.16], [5.239, 5.719, 9.606], [6.39, 6.278, 12.794], [7.181, -0.033, 10.778], [3.679, 10.112, 8.045], [10.27, 10.38, 7.062], [7.481, 0.16, 9.174], [9.988, 9.17, 8.076], [6.169, 7.696, 6.663], [6.127, 0.39, 8.227], [6.29, 7.018, 9.646], [2.177, 3.598, 12.332], [9.416, 6.224, 5.305], [9.2, 7.764, 5.8], [9.603, 3.577, 9.962], [2.281, 4.883, 11.274], [4.113, 7.877, 12.476], [0.712, 7.057, 10.572], [1.717, 8.182, 9.862], [8.571, 9.499, 8.753], [10.389, 3.931, 8.601], [6.116, 8.02, 10.856], [8.281, 1.58, 9.114], [6.92, 3.539, 10.373], [2.745, 6.987, 9.397], [8.906, 8.338, 13.62], [9.216, 4.729, 5.959], [3.746, 9.859, 6.425], [6.428, 7.874, 8.286], [5.076, 3.48, 5.797], [2.205, 9.547, 5.885], [0.645, 10.102, 5.729], [0.906, 2.618, 6.06], [0.977, 9.071, 8.696], [0.717, 1.18, 5.257], [3.571, 2.718, 12.004], [3.995, 2.358, 6.326], [5.842, 6.102, 6.364], [2.51, 2.918, 5.934], [4.596, 0.791, 8.708], [4.418, 0.908, 10.272], [0.59, 2.769, 7.68], [10.373, 3.712, 5.383], [2.318, 9.186, 10.968], [10.183, 8.895, 5.034], [7.91, 0.279, 13.511], [5.819, 1.506, 12.435], [2.516, 4.307, 13.762], [9.044, 3.66, 21.693], [6.01, 7.351, 17.302], [7.338, 3.815, 18.091], [2.198, 5.146, 17.742], [0.296, -0.475, 21.986], [5.544, 7.434, 23.083], [2.04, 2.187, 23.086], [5.544, 8.908, 21.694], [3.854, 2.221, 19.679], [8.99, 1.206, 19.372], [5.544, 0.935, 21.501], [3.788, -0.242, 19.841], [9.108, 7.836, 17.778], [3.792, 0.891, 23.458], [0.294, 0.896, 23.458], [5.529, -0.375, 17.89], [5.613, 1.124, 19.37], [9.044, 2.189, 23.086], [2.046, 8.91, 21.7], [9.075, 6.514, 19.373], [5.541, 2.186, 23.085], [0.471, 9.228, 16.013], [0.294, 6.144, 23.459], [9.047, 7.438, 23.087], [3.678, 9.163, 18.084], [2.045, 0.938, 21.5], [3.906, 7.565, 19.334], [3.794, -0.476, 21.985], [3.792, 4.772, 21.979], [7.407, 9.049, 17.831], [5.547, 6.184, 21.496], [3.694, 5.016, 19.884], [7.29, 0.891, 23.457], [0.257, 9.082, 18.155], [4.266, 5.977, 15.68], [1.993, 1.21, 19.454], [7.295, 6.141, 23.452], [0.293, 4.777, 21.983], [5.637, 6.512, 19.465], [0.29, 3.338, 23.512], [9.086, 5.108, 17.958], [0.179, 2.331, 19.62], [2.024, -0.129, 17.962], [3.793, 3.332, 23.507], [0.258, 3.773, 18.13], [0.413, 5.055, 19.773], [9.05, 0.94, 21.502], [2.045, 7.436, 23.085], [1.992, 7.847, 17.655], [7.312, 2.363, 19.618], [9.068, -0.132, 17.84], [0.263, -0.202, 19.844], [7.292, 3.333, 23.508], [7.25, 5.069, 19.769], [9.046, 8.91, 21.699], [7.315, -0.197, 19.754], [1.997, 2.63, 18.031], [5.543, 3.658, 21.693], [2.091, 6.411, 19.322], [8.988, 2.629, 17.694], [3.796, 6.139, 23.452], [2.043, 6.187, 21.499], [9.055, 6.19, 21.5], [0.357, 7.579, 19.582], [7.293, 4.772, 21.981], [7.281, 7.66, 19.511], [2.041, 3.66, 21.697], [7.294, -0.478, 21.986], [3.796, 8.581, 23.51], [7.293, 8.582, 23.511], [0.296, 8.586, 23.516], [3.787, 3.626, 18.249], [7.451, 9.363, 15.751], [1.97, 8.338, 15.487], [-0.468, 1.358, 15.385], [5.131, 0.829, 15.403], [2.373, 4.733, 15.617], [1.59, 6.546, 15.228], [5.614, 2.556, 17.824], [6.852, 4.938, 16.17], [5.288, 5.123, 18.002], [3.624, 3.464, 16.157], [0.073, 0.123, 12.042], [3.585, 9.126, 15.999], [9.231, 6.309, 15.479], [0.703, 3.962, 16.025], [5.435, 4.093, 13.78], [9.043, 6.082, 12.075]]}, "run_times": ["melt and quench of 2 cells with the learned potential PET-MAD, 64 runs (160 atoms): 2,134 to 6,205 s each on 4 vCPUs (AMD EPYC, Intel Xeon).", "r²SCAN relaxation, 126 runs (160 atoms): 122 to 906 s each on 16 vCPUs (AMD EPYC, Intel Xeon).", "HSE06 single point, 4 runs (160 atoms): 405 to 897 s each on 16 vCPUs (AMD EPYC, Intel Xeon)."]}